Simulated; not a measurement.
{"formula": "Zr2NbZn", "space_group": "P4/mmm", "property": "plasma frequency and Fermi velocity", "method": {"name": "r²SCAN", "program": "The DFT code and BoltzTraP2 26.3.1", "known_error": "In our tests on 28 metals, its plasma frequencies missed the measured ones by 13% in the median and were mostly too high, most of all in the magnets Fe and FeSn, at 1.7 and 2.6 times the measured."}, "notes": ["BoltzTraP2 interpolated the bands from 581 irreducible k-points. The sums over the Fermi surface are at 300 K, without spin–orbit coupling. The plasma frequency is Drude's, unscreened. All electrons are taken to have one mean free path λ, which isn't calculated. Correlations that make electrons heavier are left out."], "structure": {"cell": {"a": 3.464, "c": 6.461}, "sites": [["Zr", "2g", 0, 0, 0.2509], ["Nb", "1c", 0.5, 0.5, 0], ["Zn", "1d", 0.5, 0.5, 0.5]], "relaxed_in": "r²SCAN", "starting_structure": "a calculated one from the Alexandria database"}, "values": {"plasma_frequency_eV": 5.12, "rms_fermi_velocity_1e5_m_per_s": 4.29, "resistivity_times_mean_free_path_1e-16_ohm_m2": 8.59, "lowest_plasma_frequency_eV": 4.06, "highest_plasma_frequency_eV": 5.57, "resistivity_times_mean_free_path_along_best_axis_1e-16_ohm_m2": 7.3, "resistivity_times_mean_free_path_along_worst_axis_1e-16_ohm_m2": 13.3}, "ground_state": {"method": "r²SCAN", "program": "dft", "energy_above_hull_meV_per_atom": 55, "magnetic_order": "none"}, "notes_on_the_results": {"notes": ["The plasma frequency is 5.57 eV in the ab plane and 4.06 along c, with a root mean square of 5.12. On their own k-mesh, these sums have 1.06 states per eV and atom at the Fermi level.", "The resistivity times λ is 7.30 × 10⁻¹⁶ Ω m² in the ab plane and 13.3 along c, with a harmonic mean of 8.59."]}, "run_times": {"this_property": ["r²SCAN single point with band energies, 5 runs (4 atoms, 576 k-points): from 7 s (bands at 105 k-points) to 15 s (bands at 320 k-points) on 4 vCPUs (AMD EPYC), summing to 59 s.", "BoltzTraP2, band interpolation and Boltzmann transport, 3 runs (4 atoms, 5 bands): from 5 s (105 irreducible k-points) to 7 s (581 irreducible k-points) on 4 vCPUs (Intel Xeon), summing to 18 s.", "Together these used 5.1 vCPU-minutes."]}}